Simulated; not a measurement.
{"formula": "Zr3NbC2N2", "space_group": "R-3m", "property": "orbital make-up of the electronic states", "method": {"name": "r²SCAN, with Löwdin's projections of the states", "program": "our DFT code", "known_error": "In our tests on 61 crystals, our DFT code and VASP agreed within 0.05 eV on a centre and 1 point on a share nine times in ten, but another choice of orbitals often changes a share by 10 to 60% of itself, and typically moves a centre by 0.1 eV, or by 0.3 for an early metal's d and 0.7 for a metal's p."}, "notes": ["Our DFT code projects the states on free atoms' orbitals, made orthogonal by Löwdin's method, and our own script averages over energy, so counts and shares are approximate.", "A shell's centre is the mean energy of the middle 80% of its filled states, over all its element's atoms, and its marks are the means around their 10% and 90% points. Its count includes its share of the bonds, so a formally empty shell has one too.", "What a shell has below the lowest energy that is counted, as in the 2s bands of N, O and F, is left out, so its count can be short.", "Energies are from the Fermi level, and states are counted down to −12 eV. A shell may have gaps between its marks, so its centre is a mean and needn't be a level. Weight in a distant band can pull a mark far out, and the centre too.", "Densities of states are of both spins, and are converged to about 5%, except beside narrow peaks and in dips. Those at the Fermi level are averaged over about 0.1 eV, so beside a steep edge they take in its tail.", "The rest of the states lies in shells that aren't named, such as most elements' outer s, or in no orbital, as between the atoms. Most metals' empty p shells aren't projected on, so their neighbours' counts and shares take in part of that weight."], "values": {"filled_shells": {"Zr 4d": {"electrons_per_atom": 2.5, "centre_eV": -4.26, "lower_mark_eV": -7.5, "upper_mark_eV": -0.8}, "Nb 4d": {"electrons_per_atom": 3.8, "centre_eV": -4.2, "lower_mark_eV": -9.6, "upper_mark_eV": -1.0}, "C 2p": {"electrons_per_atom": 3.3, "centre_eV": -3.92, "lower_mark_eV": -5.7, "upper_mark_eV": -1.9}, "N 2p": {"electrons_per_atom": 4.2, "centre_eV": -5.11, "lower_mark_eV": -6.5, "upper_mark_eV": -3.3}}, "states_at_the_fermi_level_per_eV_per_atom": 0.3, "mean_states_per_eV_per_atom_in_ranges_from_the_fermi_level": {"−1.5 to 0 eV": 0.21, "−0.3 to 0 eV": 0.31, "0 to 0.3 eV": 0.3, "0 to 1.5 eV": 0.36}, "shares_at_the_fermi_level_percent": {"Zr 4d": 52, "Nb 4d": 22, "C 2p": 12, "N 2p": 10, "the rest": 4}, "states_at_the_fermi_level_per_eV_per_atom_of_its_element": {"Zr 4d": 0.41, "Nb 4d": 0.53, "C 2p": 0.15, "N 2p": 0.12}}, "structure": {"cell": {"a": 3.248, "c": 31.789}, "sites": [["Zr", "3a", 0, 0, 0], ["Zr", "6c", 0, 0, 0.248], ["Nb", "3b", 0, 0, 0.5], ["C", "6c", 0, 0, 0.1265], ["N", "6c", 0, 0, 0.3744]], "relaxed_in": "r²SCAN", "starting_structure": "a calculated one, made by putting other elements into a structure from the Materials Project or the Crystallography Open Database and relaxing it with the learned potential PET-OMat"}, "ground_state": {"method": "r²SCAN", "program": "our DFT code", "energy_above_hull_meV_per_atom": 6, "magnetic_order": "none"}, "notes_on_the_results": {"notes": ["Within 1.5 eV of the Fermi level the density of states, per eV and atom and averaged over about 0.1 eV, is highest (0.45) at the upper end of that range. Within 1.5 eV of the Fermi level it is lowest (0.12) at −1.40 eV."]}, "run_times": {"this_property": ["Our DFT code, r²SCAN single point with density of states (8 atoms, 13×13×13 k-mesh, 23×23×23 k-mesh for the density of states): 29 s on 16 vCPUs (AMD EPYC)."]}}